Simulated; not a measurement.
{"formula": "Li2TeO3", "space_group": "P-1", "property": "electric field gradients and quadrupole couplings", "method": {"name": "r²SCAN+rVV10", "program": "dft", "known_error": "In our tests on 74 crystals, 83 quadrupole couplings of various elements lay typically 10% from the measured ones, and within 25% four times in five, though small ones can be far off."}, "notes": ["The gradients are for atoms at rest. Vzz is the tensor's principal value of largest size. A coupling is the size of eQVzz/h, for the isotope's tabulated quadrupole moment Q (Stone, IAEA, INDC(NDS)-0833, 2021). A site's number counts its element's sites in the structure's order.", "Spin–orbit coupling is left out, which can move the gradients at and beside Te. In our tests it moved some heavy elements' by next to nothing, and Bi's in Bi₂Se₃ by over half.", "The remaining notes are on the crystal's structure and ground state.", "The gap in r²SCAN+rVV10 is typically 20 to 30% too narrow, by our tests."], "structure": {"cell": {"a": 4.992, "b": 5.359, "c": 6.933, "alpha": 73.67, "beta": 84.41, "gamma": 62.46}, "sites": [["Li", "2i", 0.0248, 0.3693, 0.3611], ["Li", "2i", 0.3395, 0.7371, 0.366], ["Te", "2i", 0.3198, 0.8733, 0.8273], ["O", "2i", 0.0625, 0.235, 0.6601], ["O", "2i", 0.3145, 0.1081, 0.2153], ["O", "2i", 0.361, 0.6391, 0.6603]], "relaxed_in": "r²SCAN+rVV10", "starting_structure": "a calculated one from the Alexandria database"}, "values": {"sites": {"Li1": {"Vzz_1e21_V_per_m2": -0.084, "asymmetry": 0.41, "Vzz_axis": "at 36° to its shortest bond (to O)", "isotope": "7Li", "quadrupole_coupling_size_MHz": 0.081, "highest_NQR_line_MHz": 0.042}, "Li2": {"Vzz_1e21_V_per_m2": -0.071, "asymmetry": 0.39, "Vzz_axis": "at 20° to its shortest bond (to O)", "isotope": "7Li", "quadrupole_coupling_size_MHz": 0.069, "highest_NQR_line_MHz": 0.035}, "Te": {"Vzz_1e21_V_per_m2": -44.5, "asymmetry": 0.03}, "O1": {"Vzz_1e21_V_per_m2": 10.7, "asymmetry": 0.06, "isotope": "17O", "quadrupole_coupling_size_MHz": 6.62, "highest_NQR_line_MHz": 1.99}, "O2": {"Vzz_1e21_V_per_m2": 10.5, "asymmetry": 0.11, "isotope": "17O", "quadrupole_coupling_size_MHz": 6.52, "highest_NQR_line_MHz": 1.95}, "O3": {"Vzz_1e21_V_per_m2": 10.1, "asymmetry": 0.08, "isotope": "17O", "quadrupole_coupling_size_MHz": 6.28, "highest_NQR_line_MHz": 1.88}}}, "ground_state": {"method": "r²SCAN+rVV10", "program": "dft", "energy_above_hull_meV_per_atom": 0, "magnetic_order": "none"}, "run_times": {"this_property": ["r²SCAN+rVV10 single point with electric field gradients (12 atoms, 280 k-points): 9 s on 16 vCPUs (Intel Xeon)."]}}